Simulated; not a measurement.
{"step": "Ru(C6H6)(tmm)* → Ru(cyclo[CCHCHCHCHCH])(tmm)* + H*", "covered_by": "NH*, 12 in the cell, or 7.5 a nm²", "abbreviations": {"tmm": "trimethylenemethane, C4H6", "C6H6": "benzene, C6H6"}, "face": "Ru(0001)", "about": "Part of a network of reactions for the thermal atomic layer deposition of Ru on itself. The slab was cut from the crystal at rev-vdW-DF2's lattice (a = 2.711, c = 4.276 Å), and is 6.4 Å thick, with its lowest 50% of atoms held. In rev-vdW-DF2's tests of this slab with Cl, CO and an adatom, a finer k-mesh than the energies' moved an energy of adsorption by up to 0.01 eV (0.5%), a wider cell (where the site was the same) by 0.01 eV (0.6%), and more held layers by 0.07 eV (3.3%), where the percentages are of those energies' mean size.", "method": "Plane-wave PAW DFT in our DFT code. rev-vdW-DF2 made the structures and vibrations, from starts that learned potentials proposed, and r²SCAN+rVV10, optB88-vdW and RPBE are single points on those structures. optB88-vdW is close kin to rev-vdW-DF2, so their agreement shows little. RPBE has no dispersion, so it binds large fragments too weakly, to the slab and to each other. A star marks what is adsorbed. Energies are electronic, with no zero-point energy unless they say so. PET-MAD ran with D3 dispersion. The slab is Ru100, with its lowest 50 atoms held, in a cell of 1.59 nm² by 25 Å, with a dipole correction. Its k-mesh is 2×2 shifted for structures and 3×3 shifted for energies, which are extrapolated from a Gaussian smearing of 0.2 eV. Each energy had a search for lower electronic states. rev-vdW-DF2's also tested for a magnet, and the other methods have spin only where it found one. In a bond or a structure the slab's atoms are marked (s) and the layer's (l), and z is from the slab's highest atom under the layer alone. Atoms count as bonded within 1.22 times the sum of their covalent radii plus 0.1 Å, and hollows of different stacking aren't told apart. Wavenumbers are with the slab held still, so by the reduced mass the stretch of a bond to one of its atoms is too low, by up to about half where that atom is much the lighter. The layer is held still too, so the stretch of a heavy atom's bond to one of its light atoms can be several times too low. The layer's copies are spectators, and whatever the equation names is added to them. Every structure has that same count, which stay whole on the slab but are arranged anew, and its energy is taken against the layer alone, as its own search arranged it, which needn't be the lowest way. What is added can squeeze the spectators into the rest of a small cell, which can cost more than on a wide face at this coverage. Only a metal atom that is added, bare or in a complex, may bond to spectators, and not if one of its ligands is their like. Any other bond to one counts as another species, and so as another step. Whether such a layer would form, or last at a process's temperature, isn't tested here. Each reactant and product is at its lowest found, in a cell of its own with the whole layer. But Ru(C6H6)(tmm)* was sought by landing the free molecule, so a lower form may lie behind a barrier. A path may pass through such a form, and the values still count from the given one.", "the_layer_alone_in_rev-vdW-DF2": {"copies_by_their_bonds": {"N to 3 Ru": 12}}, "search": "The learned potential PET-MAD began 18 scans and 40 guesses with the bonds half made, tried tops in 64 further arrangements of the spectators, and refined the lowest. DFT tried 3 of its lowest paths, and a lower one may exist. Moves between sites, of the spectators too, are taken to be faster than the step.", "known_errors": ["Against 15 barriers of small molecules on Ru, Rh, Ir and NiAl, derived from measurements (three are those of functionals that match molecular beams, one of them RPBE), the mean absolute error was 0.41 eV (46% of the mean size) in rev-vdW-DF2, 0.50 (55%) in r²SCAN+rVV10, 0.35 (39%) in optB88-vdW and 0.16 (18%) in RPBE. On average rev-vdW-DF2 put the 7 from the gas 0.56 eV (77%) too low, the 5 splittings on the surface 0.29 eV (31%) too low and the 3 recombinations 0.28 eV (22%) too high. In rev-vdW-DF2, 29 differences between them of over 0.2 eV (0.87 on average) were 58% off, and 86% had the right sign. So rev-vdW-DF2 missed our pass mark (0.2 eV and 25%, with differences under 50% off and 85% right in sign). RPBE met it. Trends between faces are barely tested. No measured case had a halogen, a precursor or a large ligand, or was on Mo or a silicide.", "In all 26 whole reactions that were checked against tabulated enthalpies (of metal halides, carbonyls and RuO₄), all four methods put the way from the gaseous precursor to the film too far uphill, by a mean 1.6 to 1.9 eV a molecule (47% to 57% of the mean size). Their spread doesn't show this error, and how it's shared among the steps is unknown.", "That check is of clean faces. Among spectators only two values were checked, water's binding among O on Ru and CO's barrier to burning among O on Rh (with 0.44 of a layer, against the measured 0.5), and the mean absolute error was 0.18 eV (20% of the mean size) in rev-vdW-DF2, 0.33 (37%) in r²SCAN+rVV10, 0.18 (21%) in optB88-vdW and 0.27 (30%) in RPBE. These are too few for a pass.", "A lower arrangement may exist. A fragment that is no step's reactant has seldom had such a start.", "Of 161 random states and tops on covered faces, a search twice as long from another seed found one lower by over 0.1 eV for 29 (18%), by 1.12 eV at most, and only a higher one for 25. It found one for 1 of the 2 that had none.", "In 14 random cases with no spin in the narrower cells, VASP's r²SCAN+rVV10 gave the saddles' heights over their two ends within 0.008 eV of this program's on average (1.0% of their mean size), and 0.04 eV at worst."], "outcome": "The top is a saddle that was converged on DFT's forces, with a negative curvature along its mode. DFT relaxations from its two sides gave the structures before and after it. Those could stop at 0.05 eV/Å, so either may be a shelf and no true minimum.", "top_above_the_reactants_eV": {"covered": {"rev-vdW-DF2": 0.64, "r²SCAN+rVV10": 0.71, "optB88-vdW": 0.61, "RPBE": 0.35, "range": "0.36 eV, 62% of their mean size (0.10 eV without RPBE)"}, "clean": {"rev-vdW-DF2": 0.7, "r²SCAN+rVV10": 0.69, "optB88-vdW": 0.78, "RPBE": 0.75}}, "top_above_the_free_molecule_eV": {"covered": {"rev-vdW-DF2": -0.24, "r²SCAN+rVV10": -0.62, "optB88-vdW": -0.19, "RPBE": 1.71, "range": "2.33 eV, 338% of their mean size (0.43 eV without RPBE)", "signs": "differ, but only by RPBE's"}, "clean": {"rev-vdW-DF2": -1.04, "r²SCAN+rVV10": -1.4, "optB88-vdW": -0.86, "RPBE": 0.94}}, "rise_of_the_top_from_the_clean_face_eV": {"rev-vdW-DF2": 0.8, "r²SCAN+rVV10": 0.78, "optB88-vdW": 0.67, "RPBE": 0.78, "range": "0.13 eV, 17% of their mean size (0.13 eV without RPBE)", "signs": "agree"}, "rates": {"about": "By transition-state theory, at kT/h over the highest in free energy of the top and the two sides, with no tunnelling, diffusion or count of equivalent paths. Where two fragments meet, a constant is per site, and is to be multiplied by both coverages. The adsorbate's atoms vibrate harmonically on a rigid slab, with imaginary modes and those under 50 cm⁻¹ raised to that, which understates the entropy of what is loosely bound. They leave out the layer's own vibrations and the entropy of its arrangements. The products apart have no energy here, so no rise to them is counted.", "°C": [200, 300, 400], "forward": {"rev-vdW-DF2_zero_point_change_to_the_top_eV": -0.14, "rev-vdW-DF2_prefactor_over_the_top_at_300_°C_per_s": "6.4e+12", "log10_rate_constant_per_s": {"rev-vdW-DF2": [7.4, 8.3, 9.0], "r²SCAN+rVV10": [6.7, 7.8, 8.6], "optB88-vdW": [7.7, 8.7, 9.3], "RPBE": [10.5, 10.9, 11.3], "range": [3.8, 3.1, 2.7], "range_without_RPBE": [1.0, 0.9, 0.7]}}, "from_the_gas": {"about": "Of an ideal gas that is trapped at every collision, and then either leaves or takes this step, on 15 sites a nm². It assumes a free way to where the path begins, which may be a ready hole in the layer, so the real chance may be orders of magnitude lower.", "collisions_per_site_and_s_at_10_Pa": [5300.0, 4800.0, 4400.0], "log10_chance_per_collision_if_the_way_in_is_free": {"rev-vdW-DF2": [-0.4, -0.8, -1.2], "r²SCAN+rVV10": [0.0, 0.0, 0.0], "optB88-vdW": [-0.8, -1.3, -1.5], "RPBE": [-21.0, -17.9, -15.7], "range": [21.0, 17.9, 15.7], "range_without_RPBE": [0.8, 1.3, 1.5]}}}, "in_rev-vdW-DF2": {"apart": {"Ru(C6H6)(tmm)*": "C to 1 Ru (×6)"}, "along_the_path": {"before": {"eV_against_the_top_on_the_structures_mesh": -0.19, "parting_C20–H21_Å": 1.15, "bonded": "C to 1 Ru (×2); C to 2 Ru; H to 1 Ru"}, "top": {"eV_against_the_top_on_the_structures_mesh": 0.0, "parting_C20–H21_Å": 1.53, "bonded": "C to 1 Ru (×2); C to 3 Ru; H to 1 Ru"}, "after": {"eV_against_the_top_on_the_structures_mesh": -0.64, "parting_C20–H21_Å": 2.61, "bonded": "C to 1 Ru (×2); C to 3 Ru; H to 3 Ru"}}, "at_the_top": {"bonds_to_the_slab_Å": {"C18–Ru(s)": [2.39], "C20–Ru(s)": [2.08, 2.45, 2.45], "H21–Ru(s)": [1.67], "C22–Ru(s)": [2.37]}, "own_bonds_Å": {"Ru1–C2": 2.19, "Ru1–C5": 2.03, "C2–C5": 1.44, "Ru1–C6": 2.18, "C5–C6": 1.44, "Ru1–C9": 2.18, "C5–C9": 1.44, "Ru1–C12": 2.18, "Ru1–C14": 2.25, "C12–C14": 1.42, "Ru1–C16": 2.17, "C14–C16": 1.42, "Ru1–C18": 2.28, "C16–C18": 1.44, "Ru1–C20": 2.4, "C18–C20": 1.47, "Ru1–C22": 2.29, "C12–C22": 1.44, "C20–C22": 1.47}, "bader_charge_e": -0.37, "bader_charges_e": {"Ru1": 0.69, "C2": -0.16, "C5": -0.07, "C6": -0.14, "C9": -0.14, "C12": -0.07, "C14": -0.08, "C16": -0.07, "C18": -0.18, "C20": -0.23, "C22": -0.19}, "work_function_eV": {"the_layer_alone": 3.21, "with_it": 3.29}, "wavenumbers_cm-1": "719i 37 39 49 65 71 132 141 183 191 313 346 357 364 370 389 403 416 434 444 468 558 589 609 717 720 729 748 751 760 795 838 853 882 883 884 897 933 958 963 984 992 1007 1010 1103 1113 1172 1292 1328 1331 1344 1350 1434 1440 1442 1442 1451 1828 3007 3018 3023 3027 3034 3070 3079 3096 3101 3108 3109", "to_the_nearest_spectators_Å": ["H17–H(l) 2.41", "H13–H(l) 2.45", "C14–H(l) 2.94"], "structure_Å": "Ru1 0.00 0.00 4.02; C2 -1.84 -1.10 4.50; H3 -1.80 -2.16 4.23; H4 -2.76 -0.57 4.21; C5 -1.09 -0.62 5.62; C6 -1.05 0.82 5.75; H7 -1.95 1.39 5.51; H8 -0.40 1.26 6.51; C9 0.19 -1.25 5.79; H10 0.87 -0.86 6.55; H11 0.28 -2.32 5.58; C12 0.78 1.83 3.14; H13 0.63 2.83 3.55; C14 1.91 1.07 3.53; H15 2.63 1.47 4.24; C16 1.97 -0.29 3.14; H17 2.74 -0.94 3.55; C18 1.04 -0.84 2.18; H19 1.00 -1.93 2.09; C20 -0.04 -0.02 1.62; H21 -1.37 -0.76 1.62; C22 -0.17 1.34 2.18; H23 -1.13 1.86 2.08; Ru(s) 1.55 -0.66 -0.14; Ru(s) 0.21 1.67 -0.13; Ru(s) -1.12 -0.69 -0.03; H(l) 4.30 -2.19 2.20; H(l) 0.15 4.81 2.20; H(l) 4.20 2.38 2.20"}}, "notes": ["In RPBE the reactant lies above the free molecule at this structure, so barriers and rates from that state mean little there."], "doubts": ["The barrier to getting through the layer from the gas has no estimate here, and may be what limits this step."], "run_times": ["a search for a fragment's layers with the learned potential PET-MAD (162 atoms): 2,599 s on 16 vCPUs (AMD EPYC).", "anneals by molecular dynamics, and relaxations with a learned potential, and not DFT (124 atoms): 93 s on one shared H100.", "relaxations with a learned potential, and not DFT (124 atoms): 1 s on one shared H100.", "rev-vdW-DF2 relaxation of a slab in our DFT code, 4 runs (124 atoms): 105 to 121 s each on 16 vCPUs (AMD EPYC).", "rev-vdW-DF2 single point on a slab in our DFT code, with a search for lower electronic states, 4 runs (124 to 147 atoms): 83 to 1,520 s each on 16 vCPUs (AMD EPYC).", "a search for a fragment's poses with the learned potential PET-MAD (123 atoms): 1,322 s on 16 vCPUs (AMD EPYC).", "a search for a step's saddles with the learned potential PET-MAD, 2 runs (123 to 147 atoms): 1,307 to 1,390 s each on 16 vCPUs (AMD EPYC).", "a search for a fragment's poses among spectators with the learned potential PET-MAD (147 atoms): 355 s on 16 vCPUs (AMD EPYC).", "rev-vdW-DF2 search for a saddle and its ends in our DFT code, with the learned potential PET-MAD choosing the steps (147 atoms): 5,378 s on 16 vCPUs (Intel Xeon).", "r²SCAN+rVV10 single point on a slab in our DFT code, with a search for lower electronic states, 2 runs (124 to 147 atoms): 385 to 439 s each on 16 vCPUs (AMD EPYC).", "optB88-vdW single point on a slab in our DFT code, with a search for lower electronic states, 2 runs (124 to 147 atoms): 122 to 150 s each on 16 vCPUs (AMD EPYC).", "RPBE single point on a slab in our DFT code, with a search for lower electronic states, 2 runs (124 to 147 atoms): 116 to 127 s each on 16 vCPUs (AMD EPYC).", "rev-vdW-DF2 force constants of an adsorbate by finite differences in our DFT code, 4 runs (147 atoms): 1,359 to 5,489 s each on 16 vCPUs (AMD EPYC, Intel Xeon)."]}